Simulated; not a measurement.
{"subject": "Diffusion of one Au adatom on Al(111) under 1.5% of biaxial compression", "series": ["Adatoms on Al(111) under 1.5% of biaxial compression, in which the adatom changes", "Au adatoms on Al(111), under strain, in which the biaxial strain changes"], "substrate": "The cell has Al₆₄ and one adatom, in 11.11 × 11.11 Å at 60°, and is 22.4 Å high. It was cut from the fcc crystal (a = 3.990 Å in r²SCAN+rVV10), with close-packed rows along x, and its lowest 32 atoms are held. The clean slab was relaxed in each semilocal method, also from one random shake, which found nothing lower by over 0.02 eV. No other reconstruction was tried, whatever the real face does.", "method": {"r²SCAN+rVV10": "Plane-wave PAW in the DFT code, with a cutoff of 450 eV (the middle of a smooth one), 3 × 3 k-points centred on Γ, Gaussian smearing of 0.15 eV extrapolated to zero, and a dipole correction. Sites and saddles were run without spin, unless a test of each found a lower magnetic state. Each site and saddle is converged to 0.03 eV/Å on DFT's own forces, and each saddle's DFT curvature along its path is negative or nearly zero, unless a doubt says otherwise. Forces had an SCF tolerance of 1e-6 eV an atom, which is looser than the default. Each energy had the default, and the program's search for lower electronic states.", "PBEsol": "Converged in the same way at its own lattice constant (+0.6%), with a cutoff of 420 eV. Its points began at r²SCAN+rVV10's, and it had no search of its own for other sites or paths.", "RPBE": "Converged in the same way at its own lattice constant (+1.9%), with a cutoff of 420 eV. Its points began at r²SCAN+rVV10's, and it had no search of its own for other sites or paths.", "search": "The learned potential PET-MAD-S v1.6.0 and then PET-OMAD-S v1.0.0, corrected to this case's 27 r²SCAN+rVV10 points, proposed the structures. From 6 unlike places it found 2 sites and traced 2 paths between sites, and 4 exchanges with one surface atom, of which DFT followed the lowest if it came within about 0.6 eV of the hops. Every energy here is DFT's, but which sites a saddle joins, and the stability of each point in other directions, rest on that corrected potential.", "left_out": "The energies have no zero-point or thermal part, and no spin–orbit coupling. The cell is neutral, and the surface has no defects but those named."}, "known_errors": ["No measurement on a strained, capped, alloyed or partly covered metal was compared. Against 87 measured barriers on flat faces, mostly of metals, r²SCAN+rVV10's median error is 26% (0.08 eV), more often too high than too low, which misses our mark of 20%. Between cases that share an adatom or a substrate and differ by over 0.1 eV, it has the right order in 169 of 186 pairs, with a mean error of 47% of the mean difference. The measurements have errors too, and those of different laboratories sometimes differ severalfold. On the 67 that all three have, the median errors are 25% in r²SCAN+rVV10, 26% in PBEsol and 19% in RPBE.", "Against 26 measured adsorption energies of metal atoms, nearly all on metals, r²SCAN+rVV10's median error is 26% (0.53 eV; always guessing the measured median gives 15%), and it binds too strongly in 21. That misses our mark of 10%.", "A harder search from other starts, begun on another potential, was made for 24 random cases of this sort. It changed none of 31 barriers by over 0.03 eV, and 2 more had a value in only one of the searches. Rearranged structures are only met by chance, and it met one over 0.1 eV below the usual search's lowest in 1 of those cases. In one its lowest site was 1.6 eV (20%) higher.", "In 15 random cases on flat metals, two more layers with a finer k-mesh and more vacuum changed barriers by a mean of 0.01 eV (2% of their mean size) and at most 0.03 eV, and adsorption energies by a mean of 0.04 eV (1% or less of their mean size) and at most 0.14 eV. In 1 case the larger cell gave no barrier. In one more the two cells' lowest sites were unlike structures, 2.8 eV apart.", "In 11 random cases on flat metals, a wider cell changed barriers by a mean of 0.01 eV (3% of their mean size) and at most 0.07 eV, and adsorption energies by a mean of 0.04 eV (1% of their mean size) and at most 0.11 eV. In one more the two cells' lowest sites were unlike structures, 1.1 eV apart."], "meanings": "An adsorption energy is from the clean slab and the free atom, and is negative where the atom binds. A barrier for hopping is the highest saddle on the lowest route that was found from the adatom's lowest site to a copy of it, less that site's energy. A structure counts as rearranged, and not as a site, if an atom of the slab has left its place, or if the adatom lies over 2 Å below where it would touch the slab from above (by covalent radii). In an exchange the adatom takes a surface atom's place, and that atom becomes the adatom. Its barrier also counts from the lowest site.", "energies_eV": {"barrier for hopping, in the easiest direction": {"r²SCAN+rVV10": 0.128, "PBEsol": 0.095, "RPBE": 0.117}, "barrier for exchange with a surface atom": {"r²SCAN+rVV10": 0.689, "PBEsol": 0.618, "RPBE": 0.631}, "adsorption energy": {"r²SCAN+rVV10": -3.634, "PBEsol": -3.717, "RPBE": -2.844}}, "agreement_between_methods": ["The barrier for hopping spans 0.033 eV among these 3 methods, or 29% of their mean size.", "The adsorption energy spans 0.873 eV among these 3 methods, or 26% of their mean size.", "Of the easiest hop and exchange, the easiest hop is lower in r²SCAN+rVV10, PBEsol and RPBE.", "They agree on the sign of each energy that more than one of them gives."], "rates_per_second": {"about": "At 25, 100, 250 and 400 °C, for crossing one copy of that saddle from the site that its barrier counts from, by transition-state theory with no tunnelling or recrossing. Every method takes r²SCAN+rVV10's prefactors, which treat the adatom alone, on a held slab, as a quantum harmonic oscillator. The prefactors haven't been checked against measurements, and an error of 0.1 eV in a barrier changes a rate 49-fold at 25 °C and 5.6-fold at 400 °C.", "hopping, in the easiest direction": {"prefactor": "1.4e12, 1.4e12, 1.4e12, 1.4e12 (from vibrations of 1.8, 1.8 and 3.2 THz at the site, and 2.4 and 3.2 THz across the saddle)", "note": "The barrier is under 3 kT from 100 °C in PBEsol, and from 250 °C in r²SCAN+rVV10 and RPBE. The motion is then no longer by separate hops, and the rate is only a scale.", "r²SCAN+rVV10": "9.4e9, 2.6e10, 8.0e10, 1.5e11", "PBEsol": "3.4e10, 7.2e10, 1.7e11, 2.7e11", "RPBE": "1.4e10, 3.6e10, 1.0e11, 1.8e11", "fastest_over_slowest": "3.6, 2.8, 2.1, 1.8"}, "exchange with a surface atom": {"prefactor": "1.4e12, 1.4e12, 1.4e12, 1.4e12 (assumed to be that for hopping in the easiest direction, so these rates may be tenfold off or more)", "r²SCAN+rVV10": "3.1e0, 6.8e2, 3.2e5, 9.5e6", "PBEsol": "4.9e1, 6.2e3, 1.5e6, 3.2e7", "RPBE": "3.0e1, 4.1e3, 1.1e6, 2.6e7", "fastest_over_slowest": "16, 9.1, 4.8, 3.4"}}, "routes_in_r²SCAN+rVV10": {"barrier for hopping, in the easiest direction": "Routes of this height span the whole plane. On the corrected potential one of them has 2 moves, of 1.6 and 1.6 Å, and advances by (-1.4, 2.4) Å.", "barrier for exchange with a surface atom": "On the corrected potential the Al atom that is pushed out ends 2.9 Å from where the adatom was."}, "sites_and_saddles_in_r²SCAN+rVV10": {"lowest site": {"place": "an fcc hollow (above no atom of the second layer)", "nearest_neighbours_A": "2 Al at 2.49, 1 Al at 2.50", "height_over_the_clean_slab's_outermost_atom_A": 1.81, "most_displaced_atom_of_the_slab": "Al, by 0.10 Å", "adatom's_Hirshfeld_moment_muB": 0.0, "change_in_the_work_function_eV": -0.02, "atoms_around_the_adatom_A": "Au 0.00 0.00 0.00; Al -1.48 -0.85 -1.82; Al 0.00 1.70 -1.82; Al 1.48 -0.85 -1.82; Al -2.79 1.61 -1.83; Al 2.80 1.61 -1.83; Al 0.00 -3.23 -1.83"}, "saddle of the hop": {"energy_over_the_lowest_site_eV": 0.128, "place": "a bridge", "nearest_neighbours_A": "2 Al at 2.44, 1 Al at 2.81", "height_over_the_clean_slab's_outermost_atom_A": 1.76, "most_displaced_atom_of_the_slab": "Al, by 0.20 Å", "adatom's_Hirshfeld_moment_muB": 0.0, "change_in_the_work_function_eV": 0.03, "adatom's_rough_share_of_the_motion_along_the_path": 0.91, "atoms_around_the_adatom_A": "Au 0.00 0.00 0.00; Al -1.56 0.05 -1.87; Al 1.56 0.05 -1.87; Al 0.00 -2.29 -1.63; Al 0.00 2.41 -1.66; Al -2.82 -2.38 -1.79; Al 2.82 -2.38 -1.79; Al 0.00 -0.76 -4.07; Al -2.81 2.48 -1.79; Al 2.81 2.48 -1.79"}, "saddle of the exchange": {"energy_over_the_lowest_site_eV": 0.689, "nearest_neighbours_A": "1 Al at 2.40, 1 Al at 2.45, 1 Al at 2.47", "height_over_the_clean_slab's_outermost_atom_A": 1.49, "most_displaced_atom_of_the_slab": "Al, by 2.00 Å, with its neighbours 1 Au at 2.40, 1 Al at 2.59, 1 Al at 2.60 Å", "adatom's_Hirshfeld_moment_muB": 0.0, "change_in_the_work_function_eV": 0.05, "adatom's_rough_share_of_the_motion_along_the_path": 0.54, "atoms_around_the_adatom_A": "Au 0.00 0.00 0.00; Al -2.04 -1.26 0.15; Al 0.41 1.86 -1.55; Al 1.83 -0.67 -1.52; Al -2.36 1.58 -1.40; Al 0.25 -2.96 -1.42; Al 3.18 1.78 -1.54; Al -1.05 0.93 -3.82; Al 0.33 -1.46 -3.81"}, "end of the exchange": {"nearest_neighbours_A": "1 Al at 2.56, 2 Al at 2.59, 1 Al at 2.74, 1 Al at 2.75, 2 Al at 2.76, 1 Al at 2.97", "height_over_the_clean_slab's_outermost_atom_A": -0.07, "most_displaced_atom_of_the_slab": "Al, by 2.31 Å, with its neighbours 1 Au at 2.56, 1 Al at 2.68, 1 Al at 2.69 Å", "place": "in the place of the atom that it pushed out", "adatom's_Hirshfeld_moment_muB": 0.0, "change_in_the_work_function_eV": 0.0, "atoms_around_the_adatom_A": "Au 0.00 0.00 0.00; Al -1.39 -0.79 2.00; Al 2.59 -0.14 0.04; Al 1.17 2.32 0.04; Al 1.13 -0.96 -2.31; Al -0.27 1.46 -2.31; Al 1.07 -2.54 0.08; Al -1.67 2.19 0.09; Al -1.67 -0.96 -2.26; Al -1.74 -2.63 0.07; Al -3.15 -0.19 0.07; Al 2.53 1.47 -2.30; Al -0.29 -3.37 -2.26; Al -3.06 1.44 -2.26"}, "other site 1": {"energy_over_the_lowest_site_eV": 0.036, "place": "an hcp hollow (above an atom of the second layer)", "nearest_neighbours_A": "3 Al at 2.50", "height_over_the_clean_slab's_outermost_atom_A": 1.85, "most_displaced_atom_of_the_slab": "Al, by 0.08 Å", "adatom's_Hirshfeld_moment_muB": 0.0, "change_in_the_work_function_eV": 0.01, "atoms_around_the_adatom_A": "Au 0.00 0.00 0.00; Al 1.46 0.84 -1.84; Al -1.46 0.84 -1.84; Al 0.00 -1.68 -1.84; Al 0.00 3.23 -1.87; Al 2.80 -1.62 -1.87; Al -2.80 -1.62 -1.87; Al 0.00 0.00 -4.14"}}, "clean_surface": {"work_function_eV": {"r²SCAN+rVV10": 4.22, "PBEsol": 4.18, "RPBE": 4.03}}, "free_atom": {"moment_muB": {"r²SCAN+rVV10": 1.0, "PBEsol": 1.0, "RPBE": 1.0}}, "run_times": ["r²SCAN+rVV10 relaxation of a bulk metal in the DFT code (1 atoms): 7 s on 8 vCPUs (AMD EPYC).", "r²SCAN+rVV10 relaxation of a clean slab (64 atoms): 66 s on 16 vCPUs (AMD EPYC).", "search for sites and paths on the learned potential PET-MAD-S v1.6.0 (65 atoms): 185 s on 8 vCPUs (AMD EPYC).", "r²SCAN+rVV10 single points that steer the search in the DFT code, 5 runs (65 atoms): 11 to 26 s each on one H100.", "search for sites and paths on the learned potential PET-OMAD-S v1.0.0, corrected to the DFT points so far, 4 runs (65 atoms): 119 to 218 s each on 8 vCPUs (AMD EPYC, Intel Xeon).", "r²SCAN+rVV10 points that settle a minimum, and its search for lower states, in the DFT code, 3 runs (65 atoms): 22 to 27 s each on one H100.", "r²SCAN+rVV10 points that settle a saddle, and its search for lower states, in the DFT code, 3 runs (65 atoms): 33 to 36 s each on one H100.", "r²SCAN+rVV10 single point of a clean slab, with the search for lower states, in the DFT code (64 atoms): 95 s on 16 vCPUs (AMD EPYC).", "r²SCAN+rVV10 states of a free atom in the DFT code (1 atoms): 21 s on 8 vCPUs (AMD EPYC).", "r²SCAN+rVV10 single points for the adatom's vibrations in the DFT code, 2 runs (65 atoms): 15 to 21 s each on one H100.", "PBEsol relaxation of a bulk metal in the DFT code (1 atoms): 5 s on 8 vCPUs (AMD EPYC).", "PBEsol relaxation of a clean slab, 2 runs (64 atoms): 21 to 75 s each on 16 vCPUs (AMD EPYC 9755, Intel Xeon).", "PBEsol single point of a clean slab, with the search for lower states, in the DFT code (64 atoms): 82 s on 16 vCPUs (AMD EPYC 9755).", "PBEsol states of a free atom in the DFT code (1 atoms): 10 s on 8 vCPUs (AMD EPYC).", "PBEsol points that settle a minimum, and its search for lower states, in the DFT code, 2 runs (65 atoms): 19 to 24 s each on one H100.", "PBEsol points that settle a saddle, and its search for lower states, in the DFT code, 2 runs (65 atoms): 22 to 25 s each on one H100.", "RPBE relaxation of a bulk metal in the DFT code (1 atoms): 6 s on 8 vCPUs (AMD EPYC).", "RPBE relaxation of a clean slab, 2 runs (64 atoms): 14 to 60 s each on 16 vCPUs (AMD EPYC, AMD EPYC 9755).", "RPBE single point of a clean slab, with the search for lower states, in the DFT code (64 atoms): 136 s on 16 vCPUs (AMD EPYC 9755).", "RPBE states of a free atom in the DFT code (1 atoms): 9 s on 8 vCPUs (AMD EPYC).", "RPBE points that settle a minimum, and its search for lower states, in the DFT code, 2 runs (65 atoms): 18 to 26 s each on one H100.", "RPBE points that settle a saddle, and its search for lower states, in the DFT code, 2 runs (65 atoms): 24 to 30 s each on one H100."]}